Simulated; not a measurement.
{"formula": "W2Mo", "space_group": "P-3m1", "property": "optical response and colour of a metal", "method": {"name": "r²SCAN", "program": "dft", "known_error": "In our tests on 21 metals, its reflectance near 633 nm missed the measured one by 4 percentage points in the median, but by 19 to 28 in copper, TiN and AuAl₂, and in an earlier test by 38 in VN."}, "notes": ["The spectrum is that of independent particles, without local fields or spin–orbit coupling. The free electrons' damping isn't calculated, but taken as 0.1 eV. The transitions between bands are smeared by 0.1 eV, and their lifetimes, which would smooth peaks and dips, are left out.", "A reflectance is a flat surface's at normal incidence, and the colour is that of its mirror reflection in daylight. They and ε are means over polarisations. The film is free-standing and has that mean ε, and the sunlight is AM1.5G. The sphere is far smaller than the wavelength, and a value for a range is a mean over photon energy.", "The lowest plasmon is taken as the first energy at which ε₁ rises through zero with an ε₂ under 2, or under 5 if that zero is sharp. The strongest peak of energy loss can lie far higher. Over 8 eV ε₁ often grazes zero, so the plasmon can be many eV wide, and another zero could have counted. Its energy hasn't been tested against measurement."], "structure": {"cell": {"a": 4.473, "c": 2.74}, "sites": [["W", "2d", "1/3", "2/3", 0.3311], ["Mo", "1a", 0, 0, 0]], "relaxed_in": "r²SCAN", "starting_structure": "a calculated one from the Alexandria database"}, "values": {"unscreened_plasma_energy_of_free_electrons_eV": 7.78, "polarisation_of_plasmon_and_onset": "none, as they are those of the mean ε", "lowest_plasmon_eV": 10.66, "interband_onset_eV": null, "reflectance_percent": {"450 nm": 53, "550 nm": 56, "633 nm": 58, "650 nm": 58}, "permittivity_at_633_nm": {"ε1": 3.9, "ε2": 30}, "interband_ε2": {"0.5 eV": 16, "0.75 eV": 26, "1 eV": 21, "1.25 eV": 18, "1.5 eV": 20, "2 eV": 28, "3 eV": 23, "5 eV": 26}, "colour_CIELAB": {"L*": 80, "a*": 0, "b*": 2, "C*": 2}, "sunlight_absorbed_by_an_opaque_piece_percent": 37, "daylight_through_a_10_nm_film_percent": 16, "width_of_hyperbolic_range_eV": 0.0, "absorption_of_a_small_sphere_in_water_um2_per_um3": {"400 to 700 nm": 9.8, "700 to 1350 nm": 5.2}, "mean_interband_ε2_from_800_to_2500_nm": 20}, "ground_state": {"method": "r²SCAN", "program": "dft", "energy_above_hull_meV_per_atom": 6, "magnetic_order": "none"}, "notes_on_the_results": {"notes": ["The mean ε₁ first rises through zero at 1.47 eV, but with an ε₂ of 21 that is too damped to count as a plasmon. The lowest zero that is sharp, or has little loss, is the plasmon at 10.66 eV.", "Up to 8 eV, the mean ε₂ of the transitions between bands has local peaks of 26 at 0.8 eV, 29 at 2.0 eV and 27 at 5.2 eV. It is already over 1 at 0.3 eV, the lowest energy that is looked at, so no onset is given. A clear window, in which it stays under 1 just above the plasmon, is looked for only where the plasmon lies under 5 eV.", "Between 0.5 and 5 eV, a small sphere of it in water absorbs with its most prominent peak at 1.44 eV, where its cross-section for each volume is 7.4 μm² per μm³ and ε is −1.4 + 20i. By 5 eV that cross-section has risen further, to 20. The sphere's plasmon needs ε₁ near −3.5 and a small ε₂."]}, "run_times": {"this_property": ["r²SCAN single point with independent-particle optics (3 atoms, 1,600 k-points, 54 bands, k·p interpolation between the k-points): 54 s on 4 vCPUs (AMD EPYC)."]}}